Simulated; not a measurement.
{"series": "Capture at the (+2/+1) level of Re on a cation's site, in several hosts", "what_changes": "the host", "about": "These values are gathered from the members' own records, and the series may have further members that aren't given here. A pair of members is compared in the methods that have both. The methods disagree on it if two put it in opposite orders, each by more than any stated margin, and it's otherwise too close to tell if one is within that margin. Signs are counted likewise. A percentage is null where the mean size is within the margin. Agreement between methods doesn't show that they're right.", "quantities": [{"quantity": "the level above the valence band, in eV", "methods_and_checks": ["DFT, in supercells of 120 to 224 sites, with the screened hybrid HSE06, r²SCAN with 1/ε∞ of exact exchange (DD-r²SCAN), the middle-range hybrid HISS and plain r²SCAN. Each has its own band edges and its own curves, along the line between the two charges' minima. A small v is a vacancy. HSE06's levels passed their lab check, missing 55 measured ones, mostly in Si, Ge and GaN, by 0.13 eV on average (10% of the gap), while HISS's and r²SCAN's failed it. HSE06's differences within a host missed by 0.14 eV, nearly their own mean size, its only three in oxides were about 0.4 eV too shallow, and no gate oxide or silicon nitride was checked."], "members": [{"member": "Re_In in zinc-blende InP", "DD-r²SCAN": 0.29, "r²SCAN": 0.09}, {"member": "Re_Cd in zinc-blende CdTe", "HSE06": 0.29, "DD-r²SCAN": 0.44, "HISS": 0.32}, {"member": "Re_Sn in rutile SnO₂", "DD-r²SCAN": 2.12, "HISS": 2.09}, {"member": "Re_Ga in crystalline InGaZnO₄, with Ga and Zn ordered in rows", "note": "It's outside the gap in r²SCAN.", "HSE06": 2.8, "DD-r²SCAN": 3.25, "HISS": 3.22, "r²SCAN": 1.95}, {"member": "Re_Ga in wurtzite GaN", "HSE06": 2.03, "DD-r²SCAN": 2.31, "HISS": 2.29, "r²SCAN": 1.63}, {"member": "Re_Ti in tetragonal SrTiO₃", "note": "Its own record has further notes.", "HSE06": 2.33, "DD-r²SCAN": 2.45, "HISS": 2.6, "r²SCAN": 1.77}, {"member": "Re_Ti in rutile TiO₂", "note": "Its own record has further notes.", "HSE06": 2.23, "DD-r²SCAN": 2.22, "HISS": 2.48, "r²SCAN": 1.66}, {"member": "Re_Ga in β-Ga₂O₃", "note": "It lies on site 2 of Ga's 2 kinds (6 O at a mean 2.00 Å in the crystal). Its own record has further notes.", "HSE06": 1.79, "DD-r²SCAN": 2.24, "HISS": 2.18}, {"member": "Re_Zr in monoclinic ZrO₂", "HSE06": 2.01, "DD-r²SCAN": 2.22, "HISS": 2.26, "r²SCAN": 1.46}, {"member": "Re_Al in wurtzite AlN", "HSE06": 2.33, "DD-r²SCAN": 2.87, "HISS": 2.7, "r²SCAN": 1.92}, {"member": "Re_Hf in monoclinic HfO₂", "HSE06": 1.85, "HISS": 2.1, "r²SCAN": 1.29}, {"member": "Re_Si in β-Si₃N₄", "HSE06": 0.78, "HISS": 1.01, "r²SCAN": 0.34}, {"member": "Re_Mg in rock-salt MgO", "HSE06": 3.63, "DD-r²SCAN": 4.72, "HISS": 4.21, "r²SCAN": 2.92}, {"member": "Re_Si in α-quartz SiO₂", "note": "Its own record has further notes.", "HSE06": 1.58, "DD-r²SCAN": 2.71, "HISS": 1.94, "r²SCAN": 0.93}, {"member": "Re_Al in α-Al₂O₃", "HSE06": 1.97, "DD-r²SCAN": 2.69, "HISS": 2.36, "r²SCAN": 1.36}]}, {"quantity": "the mean of the two charges' relaxation energies, in eV", "methods_and_checks": ["DFT, in supercells of 120 to 224 sites, with the screened hybrid HSE06, r²SCAN with 1/ε∞ of exact exchange (DD-r²SCAN), the middle-range hybrid HISS and plain r²SCAN. Each has its own band edges and its own curves, along the line between the two charges' minima. A small v is a vacancy. These missed their lab check: 20 in HSE06, mostly in GaN, were too large by 0.17 eV on average (53% of their mean), as an offset and not a factor, though changes within a host were good to 28%."], "members": [{"member": "Re_In in zinc-blende InP", "HSE06": 0.11, "DD-r²SCAN": 0.11, "r²SCAN": 0.09}, {"member": "Re_Cd in zinc-blende CdTe", "r²SCAN": 0.15}, {"member": "Re_Sn in rutile SnO₂", "HSE06": 0.84, "HISS": 0.96, "r²SCAN": 0.73}, {"member": "Re_Ga in crystalline InGaZnO₄, with Ga and Zn ordered in rows", "note": "HSE06's, DD-r²SCAN's, HISS's and r²SCAN's rest on an extended curve.", "HSE06": 1.41, "DD-r²SCAN": 1.46, "HISS": 1.54, "r²SCAN": 1.23}, {"member": "Re_Ga in wurtzite GaN", "HISS": 0.63}, {"member": "Re_Ti in tetragonal SrTiO₃", "note": "Its own record has further notes.", "HSE06": 0.93, "DD-r²SCAN": 0.93, "HISS": 1.06, "r²SCAN": 0.71}, {"member": "Re_Ti in rutile TiO₂", "note": "Its own record has further notes. r²SCAN's rests on an extended curve.", "HSE06": 0.86, "DD-r²SCAN": 0.83}, {"member": "Re_Ga in β-Ga₂O₃", "note": "It lies on site 2 of Ga's 2 kinds (6 O at a mean 2.00 Å in the crystal). Its own record has further notes.", "HSE06": 0.99, "DD-r²SCAN": 1.06, "HISS": 1.09}, {"member": "Re_Zr in monoclinic ZrO₂", "HSE06": 0.99, "DD-r²SCAN": 1.01, "r²SCAN": 0.87}, {"member": "Re_Al in wurtzite AlN", "HSE06": 0.74, "DD-r²SCAN": 0.78, "HISS": 0.8, "r²SCAN": 0.72}, {"member": "Re_Hf in monoclinic HfO₂", "DD-r²SCAN": 1.01, "HISS": 1.07, "r²SCAN": 0.88}, {"member": "Re_Si in β-Si₃N₄", "HSE06": 0.79, "DD-r²SCAN": 0.81, "HISS": 0.86, "r²SCAN": 0.71}, {"member": "Re_Mg in rock-salt MgO", "HSE06": 1.21, "DD-r²SCAN": 1.29, "r²SCAN": 1.18}, {"member": "Re_Si in α-quartz SiO₂", "note": "Its own record has further notes.", "DD-r²SCAN": 1.38, "r²SCAN": 1.2}, {"member": "Re_Al in α-Al₂O₃", "DD-r²SCAN": 1.22, "HISS": 1.23}]}, {"quantity": "the classical barrier to capturing an electron, in eV, where the level is in the gap and the curves give one under 2.5", "methods_and_checks": ["DFT, in supercells of 120 to 224 sites, with the screened hybrid HSE06, r²SCAN with 1/ε∞ of exact exchange (DD-r²SCAN), the middle-range hybrid HISS and plain r²SCAN. Each has its own band edges and its own curves, along the line between the two charges' minima. A small v is a vacancy. These missed their lab check: half of 16 in HSE06 were 0.12 to 2.3 eV where the measured activation energy is under 0.09, so a high one doesn't show that the real capture is slow."], "members": [{"member": "Re_In in zinc-blende InP", "note": "HSE06's, DD-r²SCAN's and r²SCAN's rest on an extended curve."}, {"member": "Re_Cd in zinc-blende CdTe"}, {"member": "Re_Sn in rutile SnO₂", "HSE06": 0.02, "r²SCAN": 0.0}, {"member": "Re_Ga in crystalline InGaZnO₄, with Ga and Zn ordered in rows", "note": "HSE06's, DD-r²SCAN's and HISS's rest on an extended curve.", "DD-r²SCAN": 0.07, "HISS": 0.09}, {"member": "Re_Ga in wurtzite GaN", "note": "HSE06's, DD-r²SCAN's, HISS's and r²SCAN's rest on an extended curve.", "r²SCAN": 0.04}, {"member": "Re_Ti in tetragonal SrTiO₃", "note": "Its own record has further notes. HSE06's, DD-r²SCAN's, HISS's and r²SCAN's rest on an extended curve.", "HSE06": 0.0, "DD-r²SCAN": 0.04, "HISS": 0.04, "r²SCAN": 0.01}, {"member": "Re_Ti in rutile TiO₂", "note": "Its own record has further notes. HSE06's, DD-r²SCAN's and r²SCAN's rest on an extended curve.", "HSE06": 0.05, "DD-r²SCAN": 0.08, "r²SCAN": 0.0}, {"member": "Re_Ga in β-Ga₂O₃", "note": "It lies on site 2 of Ga's 2 kinds (6 O at a mean 2.00 Å in the crystal). Its own record has further notes. r²SCAN's rests on an extended curve."}, {"member": "Re_Zr in monoclinic ZrO₂"}, {"member": "Re_Al in wurtzite AlN", "note": "HSE06's and r²SCAN's rest on an extended curve."}, {"member": "Re_Hf in monoclinic HfO₂"}, {"member": "Re_Si in β-Si₃N₄", "note": "HSE06's is over 2.5."}, {"member": "Re_Mg in rock-salt MgO", "note": "HSE06's, DD-r²SCAN's, HISS's and r²SCAN's rest on an extended curve."}, {"member": "Re_Si in α-quartz SiO₂", "note": "Its own record has further notes. HSE06's is over 2.5."}, {"member": "Re_Al in α-Al₂O₃", "note": "HSE06's is over 2.5."}]}, {"quantity": "the classical barrier to capturing a hole, in eV, where the level is in the gap and the curves give one under 2.5", "methods_and_checks": ["DFT, in supercells of 120 to 224 sites, with the screened hybrid HSE06, r²SCAN with 1/ε∞ of exact exchange (DD-r²SCAN), the middle-range hybrid HISS and plain r²SCAN. Each has its own band edges and its own curves, along the line between the two charges' minima. A small v is a vacancy. These missed their lab check: half of 16 in HSE06 were 0.12 to 2.3 eV where the measured activation energy is under 0.09, so a high one doesn't show that the real capture is slow."], "members": [{"member": "Re_In in zinc-blende InP", "HSE06": 0.03, "DD-r²SCAN": 0.09, "HISS": 0.05, "r²SCAN": 0.0}, {"member": "Re_Cd in zinc-blende CdTe", "note": "r²SCAN's rests on an extended curve.", "HSE06": 0.02, "HISS": 0.02, "r²SCAN": 0.0}, {"member": "Re_Sn in rutile SnO₂", "r²SCAN": 0.06}, {"member": "Re_Ga in crystalline InGaZnO₄, with Ga and Zn ordered in rows", "note": "HSE06's, DD-r²SCAN's and HISS's rest on an extended curve."}, {"member": "Re_Ga in wurtzite GaN"}, {"member": "Re_Ti in tetragonal SrTiO₃", "note": "Its own record has further notes. HSE06's, DD-r²SCAN's, HISS's and r²SCAN's rest on an extended curve."}, {"member": "Re_Ti in rutile TiO₂", "note": "Its own record has further notes. HISS's and r²SCAN's rest on an extended curve."}, {"member": "Re_Ga in β-Ga₂O₃", "note": "It lies on site 2 of Ga's 2 kinds (6 O at a mean 2.00 Å in the crystal). Its own record has further notes. HSE06's, DD-r²SCAN's, HISS's and r²SCAN's rest on an extended curve.", "r²SCAN": 0.02}, {"member": "Re_Zr in monoclinic ZrO₂", "note": "HSE06's, DD-r²SCAN's and HISS's rest on an extended curve."}, {"member": "Re_Al in wurtzite AlN"}, {"member": "Re_Hf in monoclinic HfO₂", "note": "HSE06's, DD-r²SCAN's and HISS's rest on an extended curve.", "r²SCAN": 0.07}, {"member": "Re_Si in β-Si₃N₄", "HSE06": 0.0, "DD-r²SCAN": 0.04, "HISS": 0.01, "r²SCAN": 0.05}, {"member": "Re_Mg in rock-salt MgO"}, {"member": "Re_Si in α-quartz SiO₂", "note": "Its own record has further notes. HSE06's, DD-r²SCAN's and HISS's rest on an extended curve.", "HSE06": 0.02, "HISS": 0.08, "r²SCAN": 0.02}, {"member": "Re_Al in α-Al₂O₃", "r²SCAN": 0.03}]}]}